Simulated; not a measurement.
{"material": "amorphous SiO₂/largely crystalline HfO₂ with an oxide layer of 50% Nb and 50% Sc", "family": "dipole layers between amorphous silica and largely crystalline hafnia", "design": {"dopant": "Sc", "codopant": "Nb", "share": 50}, "added_cations_1e14_per_cm2": {"Nb": 3.63, "Sc": 3.63}, "method": "Learned potentials made this structure. NEP89 quenched the two films, and PET-MAD relaxed them, and then, with every mass set to 25 u, melted the middle of the stack at 5000 K, held it at 3200 K for 4.5 ps, cooled it to 1400 K in 9 ps and then to 100 K, and relaxed it. r²SCAN at 500 eV (PAW, Γ point, dipole correction) then relaxed it for up to 12 steps, towards 0.12 eV/Å. Atoms tagged 0 stayed where the potentials put them, and those tagged 2 moved as one body. The undoped stacks' and crystalline oxides' values were calculated beforehand in the DFT code, with the same PAW files. A threshold shift is the vacuum step of a blank, which is the same stack with a layer of HfO₂, less this stack's.", "check_against_measurements": "This method missed its check: for six elements, differences between mean shifts were 0.32 V off, where 0.25 was allowed and predicting no change gives 0.44. That supports a large change's direction, and not its size. The other quantities are unchecked. No measured shift was compared for Nb. Measured with Sc alone, in other stacks: −0.05 V for a whole film of its oxide, with fixed charge taken out (Adachi et al., ECS Transactions 11(4), 157, 2007).", "limits": "There is no silicon channel, gate metal or fixed charge, and the layer was put at the interface by hand. The potentials have no explicit long-range electrostatics. PET-MAD's energies favour large dipoles more than r²SCAN's do, so it probably exaggerates differences between layers. The slab's free faces can set its gap. The melt's height is fixed by an assumed volume for each oxide, which the added thickness mostly repeats.", "note": "This is one small glass. Its step scatters from glass to glass by 0.6 to 1.2 V, depending on the layer, so only the mean of many is a prediction. A state's shares are as the DFT code divides it among the atoms, and another division would give other shares.", "zero_of_the_shifts": "The blank only adds HfO₂ to HfO₂, which should shift nothing, yet its vacuum step lies 0.26 ± 0.05 V from that of the stack with no layer, for an unknown cause. So the zero of these shifts is unsure by about that much, and those from the blank were mostly more negative than the measured ones. This layer's mean shift is negative from the blank and positive from the stack with no layer, so the calculation doesn't show which way it moves a threshold.", "threshold_shift_of_all_cells_V": {"mean": -0.1, "standard_error": 0.065, "cells": 128, "mean_from_the_stack_with_no_layer": 0.164}, "r2SCAN": {"vacuum_step_hafnia_less_silica_eV": -0.591, "slab_gap_eV": 3.013, "highest_filled_state_shares": {"O": 0.95, "Si": 0.0, "Hf": 0.05, "Sc": 0.0, "Nb": 0.0}, "lowest_empty_state_shares": {"O": 0.33, "Si": 0.01, "Hf": 0.04, "Sc": 0.0, "Nb": 0.62}, "threshold_shift_V": -0.704, "largest_force_left_eV_per_angstrom": 0.235, "dopants": {"Nb": {"effective_coordination_number": 4.93, "oxygen_bond_angstrom": 1.932, "share_of_its_oxygens_on_Si": 0.35, "share_of_its_oxygens_on_Hf": 0.65}, "Sc": {"effective_coordination_number": 4.64, "oxygen_bond_angstrom": 2.037, "share_of_its_oxygens_on_Si": 0.45, "share_of_its_oxygens_on_Hf": 0.65}}, "Si_O_Si_bridges": 39, "oxygens_on_one_Si": 18, "O_O_bonds": 0}, "structure_from_the_learned_potentials": {"cell_angstrom": [10.5, 10.5, 29.0], "elements": "O O Si O O O O Si O O O Si O O O Si O Si Si O O O O O O O Si O Si Si O O O Si O O Si O Si O Si O O O O Si O O Si O Si O O O O Si O O Si O O Si Si O O Si Si O Si Si O O O O Hf O O O O O O O O O Hf Hf O Hf Hf O O Hf O Hf O O O Hf O Hf Hf O O O O O O Hf Hf O O O Hf Hf O O Hf O Hf O O Hf O O O Hf O O O O Hf Hf O Hf O O O Hf O O O O Hf Hf Sc O Sc O O O O O O O Nb O O O Sc O Sc O O Nb O Nb O Nb", "tags": "100010011000011001001011001001101010111110011001111100111000010011110011221211122212221211122112112121212221221112121211222212211112221121112121111111111111111111111111", "positions_angstrom": [[7.488, 0.523, 11.527], [10.329, 9.98, 5.446], [3.38, 1.358, 6.149], [6.757, 5.049, 8.343], [0.858, 9.421, 9.922], [6.169, 8.656, 5.646], [4.841, 9.188, 7.828], [5.393, 9.012, 14.247], [3.908, 9.784, 11.076], [3.032, 5.545, 5.221], [8.821, 7.913, 5.522], [7.364, 7.682, 6.189], [7.902, 3.769, 6.374], [7.526, 6.906, 11.596], [3.209, 2.08, 10.407], [0.332, 0.782, 6.264], [10.494, 8.426, 7.554], [4.192, 2.102, 9.111], [10.331, 9.633, 8.643], [9.469, 2.91, 8.37], [8.768, 5.064, 10.012], [4.723, 3.605, 8.97], [5.076, 6.655, 8.986], [6.331, 8.84, 9.95], [10.488, 4.592, 6.666], [1.016, 7.548, 5.255], [9.866, 3.925, 9.611], [3.54, 8.05, 5.883], [9.413, 3.357, 6.809], [2.555, 7.9, 14.237], [10.17, 0.705, 11.777], [0.295, 0.471, 7.868], [10.095, 3.11, 10.98], [10.304, 8.426, 5.924], [4.126, 8.11, 13.885], [1.853, 0.997, 5.828], [8.906, 10.336, 11.07], [10.352, 5.988, 15.678], [7.919, 3.734, 13.766], [8.408, 7.825, 14.076], [3.667, 2.063, 11.989], [9.912, 2.078, 5.942], [6.963, 6.157, 5.886], [6.151, 4.898, 10.788], [0.767, 4.658, 9.15], [3.625, 4.202, 5.987], [1.872, 6.428, 7.386], [5.204, 1.511, 12.057], [7.832, 8.106, 12.606], [5.149, 0.079, 14.378], [5.508, 5.04, 9.309], [3.426, 3.477, 12.741], [3.558, 1.579, 7.756], [3.666, 2.724, 5.297], [4.268, 2.587, 15.413], [5.926, 8.064, 8.596], [5.44, 1.081, 9.412], [4.324, 0.111, 5.682], [2.386, 6.914, 5.902], [5.187, 4.408, 6.354], [7.48, 7.823, 7.789], [8.886, 5.581, 16.183], [4.714, 9.126, 6.227], [2.556, 3.998, 7.21], [8.983, 8.948, 11.87], [10.097, 2.251, 12.358], [7.668, 5.371, 11.176], [2.688, 1.045, 12.774], [6.7, 4.818, 6.731], [1.29, 4.928, 7.622], [6.454, 3.143, 13.914], [8.95, 10.078, 9.46], [6.378, 5.428, 23.715], [1.128, 8.182, 21.954], [1.685, 5.857, 16.252], [1.12, 5.455, 21.763], [10.091, 9.158, 15.953], [9.707, 1.443, 16.846], [0.727, 1.889, 19.171], [4.632, 8.184, 21.943], [4.63, 0.209, 21.758], [6.378, 0.178, 23.71], [7.741, 0.079, 15.268], [2.876, 5.43, 23.709], [9.881, 9.302, 22.252], [8.126, 1.465, 23.347], [8.372, 4.562, 15.048], [8.127, 6.714, 23.345], [1.289, 0.094, 19.731], [4.232, 3.704, 17.904], [2.0, 4.064, 15.162], [4.628, 1.467, 23.341], [4.627, 2.933, 21.952], [4.772, 10.283, 19.477], [6.241, 4.397, 20.194], [9.878, 7.867, 23.779], [8.211, 2.174, 18.853], [8.256, 8.573, 19.522], [6.376, 7.87, 23.766], [4.406, 5.165, 19.462], [4.628, 6.719, 23.336], [6.929, 2.699, 16.431], [6.376, 2.619, 23.776], [5.705, 0.874, 18.186], [1.124, 2.93, 21.952], [9.875, 5.425, 23.715], [8.134, 8.179, 21.954], [9.866, 3.03, 18.324], [9.873, 4.049, 22.245], [9.874, 2.617, 23.772], [1.498, 9.743, 17.859], [9.814, 4.258, 20.013], [7.84, 5.336, 19.398], [2.874, 4.05, 22.245], [2.761, 6.591, 19.817], [2.881, 7.869, 23.766], [2.799, 8.005, 18.317], [9.881, 0.177, 23.724], [2.471, 2.107, 14.727], [9.424, 6.811, 19.615], [2.875, 2.618, 23.772], [2.881, 9.302, 22.241], [8.133, 0.203, 21.767], [4.629, 5.454, 21.759], [7.976, 6.899, 16.502], [1.126, 1.466, 23.344], [2.882, 0.178, 23.708], [3.896, 6.329, 17.638], [6.872, 7.095, 19.045], [3.157, 1.099, 19.436], [7.463, 1.071, 17.412], [6.378, 4.051, 22.246], [8.124, 2.926, 21.952], [1.125, 6.716, 23.343], [10.0, 9.525, 20.062], [8.016, 9.449, 17.694], [8.125, 5.453, 21.763], [0.83, 5.769, 19.569], [2.884, 4.042, 20.093], [2.857, 9.225, 20.059], [1.123, 0.207, 21.763], [1.99, 1.735, 16.698], [6.384, 9.302, 22.241], [5.804, 6.951, 17.106], [2.583, 2.733, 18.5], [5.389, 5.489, 15.582], [1.896, 4.579, 13.252], [4.691, 8.725, 18.104], [0.79, 2.863, 13.238], [8.21, 4.656, 12.492], [8.91, 4.763, 17.598], [6.409, 8.939, 12.872], [6.13, 8.372, 15.554], [8.77, 2.348, 13.341], [0.646, 0.284, 16.442], [6.286, 5.095, 17.863], [2.134, 6.332, 14.036], [1.094, 6.934, 17.922], [1.825, 9.92, 11.626], [1.72, 8.744, 13.157], [6.612, 1.195, 13.634], [2.402, 7.874, 15.886], [1.169, 0.47, 14.726], [5.407, 3.788, 16.335], [1.165, 4.396, 17.955], [5.587, 10.366, 10.818], [6.519, 9.463, 20.166], [8.305, 8.846, 15.725]]}, "structure_after_r2SCAN": {"cell_angstrom": [10.5, 10.5, 29.0], "elements": "O O Si O O O O Si O O O Si O O O Si O Si Si O O O O O O O Si O Si Si O O O Si O O Si O Si O Si O O O O Si O O Si O Si O O O O Si O O Si O O Si Si O O Si Si O Si Si O O O O Hf O O O O O O O O O Hf Hf O Hf Hf O O Hf O Hf O O O Hf O Hf Hf O O O O O O Hf Hf O O O Hf Hf O O Hf O Hf O O Hf O O O Hf O O O O Hf Hf O Hf O O O Hf O O O O Hf Hf Sc O Sc O O O O O O O Nb O O O Sc O Sc O O Nb O Nb O Nb", "tags": "100010011000011001001011001001101010111110011001111100111000010011110011221211122212221211122112112121212221221112121211222212211112221121112121111111111111111111111111", "positions_angstrom": [[7.362, 0.405, 11.311], [10.329, 9.98, 5.446], [3.38, 1.358, 6.149], [6.757, 5.049, 8.343], [0.852, 9.349, 9.88], [6.169, 8.656, 5.646], [4.841, 9.188, 7.828], [5.192, 8.439, 14.079], [3.852, 9.63, 10.97], [3.032, 5.545, 5.221], [8.821, 7.913, 5.522], [7.364, 7.682, 6.189], [7.902, 3.769, 6.374], [7.654, 6.881, 11.32], [3.187, 1.96, 10.335], [0.332, 0.782, 6.264], [10.494, 8.426, 7.554], [4.218, 2.087, 9.099], [10.331, 9.633, 8.643], [9.469, 2.91, 8.37], [8.701, 4.849, 10.074], [4.723, 3.605, 8.97], [5.032, 6.641, 8.905], [6.306, 8.781, 9.943], [10.488, 4.592, 6.666], [1.016, 7.548, 5.255], [9.906, 3.869, 9.644], [3.54, 8.05, 5.883], [9.413, 3.357, 6.809], [2.505, 7.382, 14.053], [10.013, 0.684, 11.558], [0.295, 0.471, 7.868], [10.312, 3.185, 11.08], [10.304, 8.426, 5.924], [4.08, 7.368, 13.637], [1.853, 0.997, 5.828], [8.783, 10.246, 10.979], [10.19, 5.491, 15.391], [7.596, 3.511, 13.639], [8.257, 7.482, 13.927], [3.532, 1.854, 11.925], [9.912, 2.078, 5.942], [6.963, 6.157, 5.886], [6.048, 4.921, 10.768], [0.756, 4.664, 9.145], [3.625, 4.202, 5.987], [1.872, 6.428, 7.386], [5.025, 1.245, 12.192], [7.755, 7.972, 12.487], [4.606, -0.62, 14.393], [5.471, 5.052, 9.271], [3.238, 3.285, 12.588], [3.558, 1.579, 7.756], [3.666, 2.724, 5.297], [4.14, 1.938, 15.106], [5.915, 8.05, 8.581], [5.456, 1.082, 9.415], [4.324, 0.111, 5.682], [2.386, 6.914, 5.902], [5.187, 4.408, 6.354], [7.48, 7.823, 7.789], [8.771, 5.129, 16.04], [4.714, 9.126, 6.227], [2.556, 3.998, 7.21], [8.894, 8.964, 11.944], [9.929, 2.12, 12.289], [7.581, 5.3, 11.159], [2.487, 0.831, 12.624], [6.7, 4.818, 6.731], [1.29, 4.928, 7.622], [6.097, 3.052, 13.881], [8.91, 9.94, 9.388], [6.195, 4.69, 23.5], [0.945, 7.444, 21.74], [1.505, 5.374, 16.031], [0.937, 4.716, 21.549], [9.877, 8.661, 15.802], [9.496, 0.822, 16.739], [0.551, 1.265, 19.004], [4.449, 7.446, 21.728], [4.447, -0.529, 21.543], [6.195, -0.56, 23.496], [7.369, -0.417, 15.238], [2.692, 4.692, 23.494], [9.698, 8.564, 22.038], [7.943, 0.727, 23.133], [8.095, 4.051, 15.066], [7.944, 5.976, 23.13], [1.091, -0.542, 19.526], [4.05, 3.172, 17.587], [1.966, 3.663, 15.03], [4.445, 0.729, 23.127], [4.444, 2.195, 21.738], [4.62, 9.661, 19.331], [6.024, 3.727, 19.927], [9.695, 7.129, 23.565], [7.991, 2.095, 18.478], [8.065, 7.854, 19.342], [6.193, 7.131, 23.552], [4.199, 4.544, 19.33], [4.445, 5.981, 23.122], [6.549, 1.896, 16.048], [6.193, 1.881, 23.562], [5.661, 0.387, 18.272], [0.941, 2.192, 21.737], [9.692, 4.687, 23.5], [7.951, 7.441, 21.74], [9.88, 2.498, 18.004], [9.69, 3.311, 22.03], [9.691, 1.879, 23.558], [1.386, 9.165, 17.627], [9.71, 3.584, 19.808], [7.729, 4.504, 19.191], [2.691, 3.312, 22.03], [2.551, 5.947, 19.679], [2.698, 7.13, 23.551], [2.674, 7.391, 18.168], [9.698, -0.562, 23.509], [2.213, 1.677, 14.622], [9.251, 6.127, 19.482], [2.692, 1.88, 23.557], [2.698, 8.563, 22.026], [7.95, -0.535, 21.552], [4.446, 4.716, 21.545], [7.862, 6.445, 16.358], [0.943, 0.727, 23.129], [2.699, -0.561, 23.494], [3.868, 5.756, 17.633], [6.719, 6.319, 18.828], [2.979, 0.436, 19.211], [7.328, 0.605, 17.331], [6.195, 3.312, 22.032], [7.941, 2.188, 21.738], [0.942, 5.978, 23.129], [9.819, 8.835, 19.833], [7.805, 8.919, 17.596], [7.942, 4.715, 21.548], [0.626, 5.17, 19.397], [2.75, 3.348, 19.9], [2.667, 8.576, 19.868], [0.94, -0.531, 21.548], [1.686, 1.307, 16.544], [6.201, 8.564, 22.027], [5.676, 6.413, 16.949], [2.488, 2.1, 18.304], [5.035, 5.114, 15.394], [1.618, 4.179, 13.065], [4.548, 8.182, 17.895], [0.546, 2.463, 13.387], [7.894, 4.691, 12.593], [8.97, 4.346, 17.44], [6.261, 8.645, 12.784], [5.967, 7.812, 15.389], [8.505, 2.282, 13.044], [0.472, -0.32, 16.256], [6.317, 4.375, 17.412], [1.836, 5.918, 13.825], [0.948, 6.377, 17.739], [1.89, 9.618, 11.557], [1.764, 8.378, 13.054], [5.772, 0.996, 14.306], [2.4, 7.302, 15.722], [1.049, -0.071, 14.575], [5.256, 3.414, 16.063], [1.052, 3.826, 17.777], [5.544, 10.317, 10.794], [6.312, 8.686, 19.977], [8.048, 8.388, 15.618]]}, "run_times": ["melt and quench of 2 cells with the learned potential PET-MAD, 64 runs (168 atoms): 2,104 to 5,550 s each on 4 vCPUs (AMD EPYC, Intel Xeon).", "r²SCAN relaxation, 128 runs (168 atoms): 101 to 1,248 s each on 16 vCPUs (AMD EPYC, Intel Xeon).", "HSE06 single point, 4 runs (168 atoms): 422 to 907 s each on 16 vCPUs (AMD EPYC, Intel Xeon)."]}